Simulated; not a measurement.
{"material": "P4/mmm MnAl(101) on Fm-3m Rb₂Te(110)", "family": "metals on semiconductors and insulators", "design": {"substrate": "Rb2Te", "film": "MnAl", "fit": 1}, "method": "One abrupt interface between two stoichiometric slabs in vacuum, at 0 K, with the film strained to the substrate. Indices are on the axes of each space group's standard setting. Each crystal was relaxed beforehand in r²SCAN+rVV10 in VASP. The learned potential PET-MAD ranked its faces and endings, and with D3 chose the arrangement, and but for magnetic metals and some other magnets set the film's thinning and inner displacements and each slab's far face, which DFT holds as they are. r²SCAN+rVV10 in our DFT code (PAW, 480 eV, dipole correction) relaxed up to 6 Å on each side of the interface, and the same atoms of each slab alone, for up to three pairs of endings. The values are those of the pair with the highest work of separation less the cost of its two cuts, which is the potential's less what the bare slabs gain in DFT. Band edges are those of the unstrained bulk crystals in HSE06, plus any spin–orbit shift from r²SCAN in VASP, lined up by the atoms' potentials in each slab's middle, and followed to the interface along any field there.", "check_against_measurements": {"summary": "The barriers were compared with published measurements on 249 pairs, whatever face was measured and with a pair's two barriers related by its measured gap, and were 0.45 eV off for electrons and 0.53 for holes (root mean square), with the largest misses on wide gaps. Their differences between two substrates under one metal beat predicting none, though for electrons only narrowly without the gaps of over 5 eV, but those between two metals on one substrate didn't: they were 0.44 eV off against 0.38, though 70% of those measured at 0.2 eV or more had the right sign. The works were compared with those of 62 pairs, mostly from liquid drops on ceramics or glass and then raised by 28% (the median by which the solid metals' calculated surface energies exceed their liquids' measured surface tensions), and were 0.76 J/m² too high on average, most of all on nitrides, SiC and diamond, and their differences were worse than predicting none (1.04 against 0.54 J/m²). The dipole is unchecked. Where two metals' barriers were calculated to differ by 0.65 eV or more, the measured difference was typically a third of that, so a ranking of metals is the calculation's, and may not hold in real contacts. The 25 electron barriers that were calculated at 0.6 eV or less, with 1.5 eV or more for holes, were 0.5 eV too low on average. About a fifth of the library was added after this comparison: most of its magnets, ordered alloys and semimetals, every crystal of over 24 atoms, and those with Pr, Nd or a noble gas. Eleven electron barriers with those metals, seven of them Cr's, were then 0.77 eV off, or 0.43 without Cr on BN, which was 2.2 eV too low. Three more were stopped unfinished.", "properties": {"electron barrier": {"bar": "missed, with an error in a change of substrate of 0.63 eV, against a bar of 0.40 and 1.31 for predicting no change", "least_change_taken_as_resolved": "0.65 eV"}, "hole barrier": {"bar": "missed, with an error in a change of substrate of 0.80 eV, against a bar of 0.40 and 1.71 for predicting no change", "least_change_taken_as_resolved": "0.8 eV"}}, "failed": {"a barrier's change between two metals on one substrate": "an error of 0.44 eV, against a bar of 0.40 and 0.38 for predicting no change", "work of separation": "an error in a change of 1.04 J/m², against a bar of 0.45 and 0.54 for predicting no change"}}, "known_limit": "Against measurements of liquid metals on crystals with a gap, this method's works of separation did worse than predicting no change. They are those of ideal, clean faces, and can be many times the measured ones, above all on diamond, SiC and nitrides. Our DFT code often warns that a k-mesh, which is shifted off Γ, lacks the crystal's symmetry. For 107 bulk crystals with that warning, the HSE06 gaps were within 0.1 eV of VASP's. Its effect on the slabs is untested.", "warnings": ["r²SCAN often makes a magnetic metal's moments too large, as it may MnAl's.", "Nothing tests how far the two crystals would react in time, or whether this interface could be grown. Other faces, endings or oxygen contents can give very different values."], "substrate": {"formula": "Rb2Te", "space_group": "Fm-3m", "lattice_lengths_A": [8.488, 8.488, 8.488], "face": "(110)", "cells_in_the_ending": 1, "outer_planes_before_relaxing": "Rb₂Te, Rb₂Te at 3.0 Å", "on_the_relaxed_bare_face": "each element's outermost atom lies at a depth of 0.0 Å for Rb and 0.1 Å for Te", "hse06_gap_eV": 2.52, "r2scan_rvv10_gap_without_spin_orbit_coupling_eV": 2.21, "spin_orbit_coupling_included": true, "bare_ionisation_energy_eV": 4.2, "bare_electron_affinity_eV": 1.68}, "film": {"formula": "MnAl", "space_group": "P4/mmm", "lattice_lengths_A": [2.79, 2.79, 3.52], "face": "(101)", "cells_in_the_ending": 1, "outer_planes_before_relaxing": "Mn₂Al₂, Mn₂Al₂ at 2.2 Å", "on_the_relaxed_bare_face": "each element's outermost atom lies at a depth of 0.0 Å for Al and 0.1 Å for Mn", "note": "The lattice lengths are the unstrained crystal's, and the bare levels the strained film's.", "bare_work_function_eV": 4.72}, "fit": "6 cells of MnAl(101) on 3 of Rb₂Te(110), with [010] along [001], in 152.8 Å² and 198 atoms; the film is strained by +1.4% and +0.2% in the plane and −0.9% along its normal", "values": {"electron_barrier_eV": 0.5, "hole_barrier_eV": 2.02, "work_of_separation_J_per_m2": 0.58, "shortest_distance_across_A": 2.84, "interface_dipole_eV": 2.54}, "standard_errors": {}, "definitions": {"electron_barrier_eV": "The substrate's conduction edge less the Fermi level.", "hole_barrier_eV": "The Fermi level less the substrate's valence edge.", "work_of_separation_J_per_m2": "The energy to part the interface into two relaxed slabs, with the film still strained.", "shortest_distance_across_A": "The shortest distance between an atom of the substrate and one of the film.", "interface_dipole_eV": "How far joining raises the film's levels against the substrate's, from where a common vacuum level puts them."}, "search": ["the learned potential PET-MAD, with D3's dispersion, relaxed 32 placings, and has a work of separation of 0.67 J/m² for this one", "Rb₂Te ends, before relaxing and in one cell of its face, in Rb₂Te, Rb₂Te at 3.0 Å", "MnAl ends, before relaxing and in one cell of its face, in Mn₂Al₂, Mn₂Al₂ at 2.2 Å", "MnAl's (101) is (111) on the fcc-like axes that are often used for it", "the potential has no spin, and was given Cr in place of Mn", "in the search, magnetic MnAl kept its bulk's structure throughout"], "other_endings": [], "bonding": "shortest distance across 2.84 Å (Al–Te, the film's atom first); contacts within 1.17 times their covalent radii and 0.7 Å of both atoms' shortest: Al–Te 1.3 per nm² at 2.84–2.91 Å, Mn–Te 3.9 per nm² at 2.94–3.16 Å, Mn–Rb 5.2 per nm² at 3.23–3.83 Å, Al–Rb 7.2 per nm² at 3.34–3.96 Å", "magnetism": ["bulk MnAl is antiferromagnetic, with 3.1 µB on Mn, which came lowest from 6 collinear starts in VASP's r²SCAN before it was relaxed, by 30 meV for each magnetic atom; longer and non-collinear orders weren't tried, and the real crystal's may differ", "in our DFT code's spheres, which differ from VASP's, its magnetic atoms nearest the interface have 3.3 to 3.8 µB on Mn, against 3.7 µB on Mn at the bare face; inside the slab they have 3.2 µB on Mn", "MnAl's cells are counted as magnetic ones, and its slab's moments needn't cancel", "with spins started as in the bulk, the joined cell has 0.2 µB, and its parts 0.0"], "moments_of_the_structures_atoms_bohr_magnetons": [0.0, 0.0, -0.0, 0.0, 0.0, 0.0, 0.0, 0.0, 0.0, 0.0, 0.0, 0.0, 0.0, 0.0, 0.0, 0.0, 0.0, 0.01, -0.0, -0.0, 0.0, 0.0, 0.0, -0.0, -0.0, -0.0, 0.0, -0.0, -0.0, -0.0, -0.0, -0.0, -0.0, -0.0, -0.0, -0.01, 0.0, 0.0, 0.0, 0.0, 0.0, 0.0, 0.0, 0.0, 0.0, -0.0, -0.0, 0.0, 0.0, 0.0, -0.0, -0.0, -0.0, -0.01, 3.66, 0.02, -3.66, -0.02, 3.17, -0.01, -3.17, 0.01, 3.17, 0.0, -3.16, 0.0, 3.21, -0.0, -3.22, 0.0, 3.18, 0.0, -3.25, -0.01, 3.71, -0.04, -3.76, 0.04, 3.66, 0.02, -3.66, -0.02, 3.17, -0.01, -3.17, 0.01, 3.16, 0.0, -3.18, -0.0, 3.15, 0.0, -3.18, 0.0, 3.24, 0.0, -3.19, -0.0, 3.6, -0.02, -3.28, 0.03, 3.65, 0.02, -3.65, -0.02, 3.17, -0.01, -3.17, 0.01, 3.18, 0.0, -3.17, 0.0, 3.2, -0.0, -3.22, 0.0, 3.09, 0.0, -3.15, -0.01, 3.63, -0.04, -3.7, 0.04, 3.66, 0.02, -3.65, -0.02, 3.17, -0.01, -3.18, 0.01, 3.15, 0.0, -3.18, -0.0, 3.11, 0.0, -3.2, 0.0, 3.18, 0.0, -3.15, -0.0, 3.63, -0.02, -3.53, 0.03, 3.66, 0.02, -3.66, -0.02, 3.17, -0.01, -3.17, 0.01, 3.17, 0.0, -3.16, -0.0, 3.21, -0.0, -3.22, 0.0, 3.18, -0.0, -3.25, -0.0, 3.7, -0.04, -3.76, -0.01, 3.66, 0.02, -3.66, -0.02, 3.17, -0.01, -3.17, 0.01, 3.16, -0.0, -3.18, 0.0, 3.15, 0.0, -3.18, 0.0, 3.24, -0.0, -3.19, 0.01, 3.6, 0.01, -3.29, 0.04], "structure": {"cell_A": [[0.0, 8.488, 0.0], [-18.007, 0.0, 0.0], [0.0, 0.0, 43.2]], "symbols": "Rb Rb Te Rb Rb Te Rb Rb Te Rb Rb Te Rb Rb Te Rb Rb Te Rb Rb Te Rb Rb Te Rb Rb Te Rb Rb Te Rb Rb Te Rb Rb Te Rb Rb Te Rb Rb Te Rb Rb Te Rb Rb Te Rb Rb Te Rb Rb Te Mn Al Mn Al Mn Al Mn Al Mn Al Mn Al Mn Al Mn Al Mn Al Mn Al Mn Al Mn Al Mn Al Mn Al Mn Al Mn Al Mn Al Mn Al Mn Al Mn Al Mn Al Mn Al Mn Al Mn Al Mn Al Mn Al Mn Al Mn Al Mn Al Mn Al Mn Al Mn Al Mn Al Mn Al Mn Al Mn Al Mn Al Mn Al Mn Al Mn Al Mn Al Mn Al Mn Al Mn Al Mn Al Mn Al Mn Al Mn Al Mn Al Mn Al Mn Al Mn Al Mn Al Mn Al Mn Al Mn Al Mn Al Mn Al Mn Al Mn Al Mn Al Mn Al Mn Al Mn Al Mn Al Mn Al Mn Al Mn Al Mn Al Mn Al Mn Al Mn Al", "substrate_atoms": 54, "positions_from_the_learned_potential_A": [[-12.01, 6.22, 7.19], [-12.01, 2.26, 7.19], [-9.01, 4.24, 7.32], [-9.01, 2.11, 10.21], [-9.01, 6.38, 10.21], [-12.01, 8.49, 10.08], [-12.0, 6.37, 13.16], [-12.0, 2.12, 13.16], [-9.0, 4.24, 13.16], [-9.0, 2.12, 16.16], [-9.0, 6.37, 16.16], [-12.0, 0.0, 16.16], [-11.96, 6.34, 19.16], [-11.92, 2.1, 19.22], [-8.97, 4.26, 19.02], [-8.66, 2.35, 21.97], [-8.69, 6.24, 21.95], [-11.11, 0.06, 22.86], [-6.01, 6.22, 7.19], [-6.01, 2.26, 7.19], [-3.01, 4.24, 7.32], [-3.0, 2.11, 10.21], [-3.0, 6.38, 10.21], [-6.01, 8.49, 10.08], [-6.0, 6.37, 13.16], [-6.0, 2.12, 13.16], [-3.0, 4.24, 13.16], [-3.0, 2.12, 16.16], [-3.0, 6.37, 16.16], [-6.0, 0.0, 16.16], [-6.0, 6.39, 19.07], [-6.0, 2.11, 19.06], [-3.04, 4.26, 19.04], [-3.3, 2.25, 21.96], [-3.27, 6.32, 21.95], [-6.06, 0.05, 22.76], [-0.01, 6.22, 7.19], [-0.0, 2.26, 7.19], [-15.01, 4.24, 7.32], [-15.01, 2.11, 10.21], [-15.01, 6.38, 10.21], [-0.01, 8.49, 10.08], [0.0, 6.37, 13.16], [-18.01, 2.12, 13.16], [-15.01, 4.24, 13.16], [-15.01, 2.12, 16.16], [-15.01, 6.37, 16.16], [0.0, 0.0, 16.16], [-0.04, 6.35, 19.21], [-0.06, 2.09, 19.22], [-14.99, 4.21, 19.22], [-15.02, 1.97, 22.12], [-14.92, 6.39, 22.11], [-0.67, 0.06, 22.79], [-10.07, 1.48, 36.01], [-3.32, 2.9, 36.01], [-5.57, 1.48, 36.01], [-7.82, 2.9, 36.01], [-8.34, 1.48, 33.84], [-1.58, 2.9, 33.84], [-3.83, 1.48, 33.84], [-6.08, 2.9, 33.84], [-6.6, 1.48, 31.68], [-8.85, 2.9, 31.68], [-2.1, 1.48, 31.68], [-4.35, 2.9, 31.68], [-4.86, 1.48, 29.51], [-7.11, 2.9, 29.51], [-9.36, 1.48, 29.51], [-2.61, 2.9, 29.51], [-3.12, 1.48, 27.34], [-5.38, 2.9, 27.34], [-7.63, 1.48, 27.34], [-9.88, 2.9, 27.34], [-10.39, 1.48, 25.18], [-3.64, 2.9, 25.18], [-5.89, 1.48, 25.18], [-8.14, 2.9, 25.18], [-1.07, 1.48, 36.01], [-12.32, 2.9, 36.01], [-14.57, 1.48, 36.01], [-16.82, 2.9, 36.01], [-17.34, 1.48, 33.84], [-10.59, 2.9, 33.84], [-12.84, 1.48, 33.84], [-15.09, 2.9, 33.84], [-15.6, 1.48, 31.68], [-17.85, 2.9, 31.68], [-11.1, 1.48, 31.68], [-13.35, 2.9, 31.68], [-13.86, 1.48, 29.51], [-16.12, 2.9, 29.51], [-0.36, 1.48, 29.51], [-11.61, 2.9, 29.51], [-12.13, 1.48, 27.34], [-14.38, 2.9, 27.34], [-16.63, 1.48, 27.34], [-0.87, 2.9, 27.34], [-1.39, 1.48, 25.18], [-12.64, 2.9, 25.18], [-14.89, 1.48, 25.18], [-17.14, 2.9, 25.18], [-10.07, 4.31, 36.01], [-3.32, 5.73, 36.01], [-5.57, 4.31, 36.01], [-7.82, 5.73, 36.01], [-8.34, 4.31, 33.84], [-1.58, 5.73, 33.84], [-3.83, 4.31, 33.84], [-6.08, 5.73, 33.84], [-6.6, 4.31, 31.68], [-8.85, 5.73, 31.68], [-2.1, 4.31, 31.68], [-4.35, 5.73, 31.68], [-4.86, 4.31, 29.51], [-7.11, 5.73, 29.51], [-9.36, 4.31, 29.51], [-2.61, 5.73, 29.51], [-3.12, 4.31, 27.34], [-5.38, 5.73, 27.34], [-7.63, 4.31, 27.34], [-9.88, 5.73, 27.34], [-10.39, 4.31, 25.18], [-3.64, 5.73, 25.18], [-5.89, 4.31, 25.18], [-8.14, 5.73, 25.18], [-1.07, 4.31, 36.01], [-12.32, 5.73, 36.01], [-14.57, 4.31, 36.01], [-16.82, 5.73, 36.01], [-17.34, 4.31, 33.84], [-10.59, 5.73, 33.84], [-12.84, 4.31, 33.84], [-15.09, 5.73, 33.84], [-15.6, 4.31, 31.68], [-17.85, 5.73, 31.68], [-11.1, 4.31, 31.68], [-13.35, 5.73, 31.68], [-13.86, 4.31, 29.51], [-16.12, 5.73, 29.51], [-0.36, 4.31, 29.51], [-11.61, 5.73, 29.51], [-12.13, 4.31, 27.34], [-14.38, 5.73, 27.34], [-16.63, 4.31, 27.34], [-0.87, 5.73, 27.34], [-1.39, 4.31, 25.18], [-12.64, 5.73, 25.18], [-14.89, 4.31, 25.18], [-17.14, 5.73, 25.18], [-10.07, 7.14, 36.01], [-3.32, 0.07, 36.01], [-5.57, 7.14, 36.01], [-7.82, 0.07, 36.01], [-8.34, 7.14, 33.84], [-1.58, 0.07, 33.84], [-3.83, 7.14, 33.84], [-6.08, 0.07, 33.84], [-6.6, 7.14, 31.68], [-8.85, 0.07, 31.68], [-2.1, 7.14, 31.68], [-4.35, 0.07, 31.68], [-4.86, 7.14, 29.51], [-7.11, 0.07, 29.51], [-9.36, 7.14, 29.51], [-2.61, 0.07, 29.51], [-3.12, 7.14, 27.34], [-5.38, 0.07, 27.34], [-7.63, 7.14, 27.34], [-9.88, 0.07, 27.34], [-10.39, 7.14, 25.18], [-3.64, 0.07, 25.18], [-5.89, 7.14, 25.18], [-8.14, 0.07, 25.18], [-1.07, 7.14, 36.01], [-12.32, 0.07, 36.01], [-14.57, 7.14, 36.01], [-16.82, 0.07, 36.01], [-17.34, 7.14, 33.84], [-10.59, 0.07, 33.84], [-12.84, 7.14, 33.84], [-15.09, 0.07, 33.84], [-15.6, 7.14, 31.68], [-17.85, 0.07, 31.68], [-11.1, 7.14, 31.68], [-13.35, 0.07, 31.68], [-13.86, 7.14, 29.51], [-16.12, 0.07, 29.51], [-0.36, 7.14, 29.51], [-11.61, 0.07, 29.51], [-12.13, 7.14, 27.34], [-14.38, 0.07, 27.34], [-16.63, 7.14, 27.34], [-0.87, 0.07, 27.34], [-1.39, 7.14, 25.18], [-12.64, 0.07, 25.18], [-14.89, 7.14, 25.18], [-17.14, 0.07, 25.18]], "relaxed_positions_A": [[-12.01, 6.22, 7.19], [-12.01, 2.26, 7.19], [-9.01, 4.24, 7.32], [-9.01, 2.11, 10.21], [-9.01, 6.38, 10.21], [-12.01, 8.49, 10.08], [-12.0, 6.37, 13.16], [-12.0, 2.12, 13.16], [-9.0, 4.24, 13.16], [-9.0, 2.12, 16.16], [-9.0, 6.37, 16.16], [-12.0, 0.0, 16.16], [-11.98, 6.37, 19.25], [-11.97, 2.14, 19.27], [-8.99, 4.25, 19.0], [-8.83, 2.29, 21.96], [-8.84, 6.23, 21.95], [-11.56, 0.02, 22.45], [-6.01, 6.22, 7.19], [-6.01, 2.26, 7.19], [-3.01, 4.24, 7.32], [-3.0, 2.11, 10.21], [-3.0, 6.38, 10.21], [-6.01, 8.49, 10.08], [-6.0, 6.37, 13.16], [-6.0, 2.12, 13.16], [-3.0, 4.24, 13.16], [-3.0, 2.12, 16.16], [-3.0, 6.37, 16.16], [-6.0, 0.0, 16.16], [-6.02, 6.38, 19.15], [-6.02, 2.11, 19.15], [-3.03, 4.25, 19.04], [-3.21, 2.2, 21.97], [-3.2, 6.32, 21.97], [-6.09, 0.02, 22.38], [-0.01, 6.22, 7.19], [-0.0, 2.26, 7.19], [-15.01, 4.24, 7.32], [-15.01, 2.11, 10.21], [-15.01, 6.38, 10.21], [-0.01, 8.49, 10.08], [0.0, 6.37, 13.16], [-18.01, 2.12, 13.16], [-15.01, 4.24, 13.16], [-15.01, 2.12, 16.16], [-15.01, 6.37, 16.16], [0.0, 0.0, 16.16], [-0.02, 6.36, 19.28], [-0.02, 2.14, 19.28], [-15.0, 4.25, 19.17], [-14.98, 2.01, 22.16], [-14.94, 6.46, 22.16], [-0.34, 0.01, 22.51], [-10.06, 1.46, 36.07], [-3.31, 2.88, 36.07], [-5.56, 1.46, 36.07], [-7.81, 2.88, 36.07], [-8.32, 1.46, 33.9], [-1.57, 2.88, 33.9], [-3.82, 1.46, 33.9], [-6.07, 2.88, 33.9], [-6.59, 1.46, 31.73], [-8.84, 2.88, 31.73], [-2.09, 1.46, 31.73], [-4.34, 2.88, 31.73], [-4.87, 1.46, 29.53], [-7.12, 2.87, 29.53], [-9.37, 1.46, 29.53], [-2.61, 2.88, 29.55], [-3.11, 1.46, 27.4], [-5.37, 2.87, 27.32], [-7.61, 1.45, 27.34], [-9.87, 2.87, 27.33], [-10.45, 1.46, 25.04], [-3.6, 2.9, 25.22], [-5.88, 1.46, 24.96], [-8.15, 2.9, 25.17], [-1.06, 1.46, 36.07], [-12.31, 2.88, 36.07], [-14.56, 1.46, 36.07], [-16.81, 2.88, 36.07], [-17.33, 1.46, 33.9], [-10.58, 2.88, 33.9], [-12.83, 1.46, 33.9], [-15.08, 2.88, 33.9], [-15.59, 1.46, 31.73], [-17.84, 2.88, 31.73], [-11.09, 1.46, 31.73], [-13.34, 2.88, 31.73], [-13.86, 1.46, 29.57], [-16.12, 2.88, 29.56], [-0.37, 1.46, 29.52], [-11.63, 2.87, 29.52], [-12.16, 1.45, 27.27], [-14.36, 2.9, 27.42], [-16.65, 1.47, 27.4], [-0.88, 2.88, 27.32], [-1.37, 1.45, 25.02], [-12.71, 2.9, 25.08], [-14.91, 1.48, 25.35], [-17.12, 2.9, 25.13], [-10.06, 4.29, 36.07], [-3.31, 5.71, 36.07], [-5.56, 4.29, 36.07], [-7.81, 5.71, 36.07], [-8.32, 4.29, 33.9], [-1.57, 5.71, 33.9], [-3.82, 4.29, 33.9], [-6.07, 5.71, 33.9], [-6.59, 4.29, 31.73], [-8.84, 5.71, 31.73], [-2.09, 4.29, 31.73], [-4.34, 5.71, 31.73], [-4.88, 4.29, 29.54], [-7.12, 5.71, 29.53], [-9.38, 4.29, 29.54], [-2.61, 5.71, 29.55], [-3.12, 4.29, 27.41], [-5.37, 5.71, 27.32], [-7.63, 4.29, 27.38], [-9.88, 5.72, 27.33], [-10.45, 4.29, 25.14], [-3.6, 5.68, 25.22], [-5.91, 4.29, 25.08], [-8.15, 5.68, 25.17], [-1.06, 4.29, 36.07], [-12.31, 5.71, 36.07], [-14.56, 4.29, 36.07], [-16.81, 5.71, 36.07], [-17.33, 4.29, 33.9], [-10.58, 5.71, 33.9], [-12.83, 4.29, 33.9], [-15.08, 5.71, 33.9], [-15.59, 4.29, 31.73], [-17.84, 5.71, 31.73], [-11.09, 4.29, 31.73], [-13.34, 5.71, 31.73], [-13.87, 4.29, 29.57], [-16.12, 5.71, 29.56], [-0.38, 4.29, 29.53], [-11.63, 5.72, 29.52], [-12.12, 4.29, 27.37], [-14.36, 5.69, 27.42], [-16.64, 4.29, 27.4], [-0.88, 5.71, 27.32], [-1.39, 4.29, 25.11], [-12.71, 5.69, 25.09], [-14.93, 4.29, 25.24], [-17.12, 5.69, 25.14], [-10.06, 7.12, 36.07], [-3.31, 0.05, 36.07], [-5.56, 7.12, 36.07], [-7.81, 0.05, 36.07], [-8.32, 7.12, 33.9], [-1.57, 0.05, 33.9], [-3.82, 7.12, 33.9], [-6.07, 0.05, 33.9], [-6.59, 7.12, 31.73], [-8.84, 0.05, 31.73], [-2.09, 7.12, 31.73], [-4.34, 0.05, 31.73], [-4.87, 7.12, 29.53], [-7.11, 0.05, 29.53], [-9.37, 7.13, 29.53], [-2.61, 0.05, 29.55], [-3.11, 7.12, 27.4], [-5.36, 0.05, 27.3], [-7.61, 7.14, 27.34], [-9.89, 0.05, 27.33], [-10.45, 7.13, 25.04], [-3.58, 0.05, 25.2], [-5.88, 7.12, 24.96], [-8.21, 0.05, 25.16], [-1.06, 7.12, 36.07], [-12.31, 0.05, 36.07], [-14.56, 7.12, 36.07], [-16.81, 0.05, 36.07], [-17.33, 7.12, 33.9], [-10.58, 0.05, 33.9], [-12.83, 7.12, 33.9], [-15.08, 0.05, 33.9], [-15.59, 7.12, 31.73], [-17.84, 0.05, 31.73], [-11.09, 7.12, 31.73], [-13.34, 0.05, 31.73], [-13.86, 7.12, 29.57], [-16.12, 0.05, 29.57], [-0.37, 7.12, 29.52], [-11.63, 0.05, 29.5], [-12.16, 7.13, 27.28], [-14.39, 0.05, 27.43], [-16.65, 7.12, 27.4], [-0.88, 0.05, 27.29], [-1.37, 7.13, 25.01], [-12.82, 0.05, 25.0], [-14.91, 7.1, 25.35], [-17.04, 0.05, 25.1]], "largest_force_eV_per_A": 0.078}, "notes_on_the_results": {"warnings": ["The MnAl that is made as a ferromagnet has extra Mn (Fang et al., Sci. Rep. 8, 2525), which this crystal lacks."]}, "run_times": ["structure search with the learned potential PET-MAD and D3 (198 atoms): 279 s on 16 vCPUs (AMD EPYC).", "r²SCAN+rVV10 potentials and edges of a bulk crystal in our DFT code (3 atoms): 4 s on 16 vCPUs (AMD EPYC).", "HSE06 band edges of a bulk crystal in our DFT code (3 atoms): 5 s on 16 vCPUs (AMD EPYC).", "r²SCAN+rVV10 relaxation of a slab in our DFT code (198 atoms): 2,424 s on 60 vCPUs (Intel Xeon).", "r²SCAN+rVV10 single point of a slab in our DFT code (198 atoms): 436 s on 60 vCPUs (AMD EPYC).", "r²SCAN+rVV10 relaxation of a slab in our DFT code, 2 runs (54 to 144 atoms): 28 to 94 s each on 16 vCPUs (AMD EPYC).", "r²SCAN+rVV10 single point of a slab in our DFT code, 2 runs (54 to 144 atoms): 33 to 86 s each on 16 vCPUs (AMD EPYC, Intel Xeon)."]}